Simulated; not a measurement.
{"film": "amorphous InGaZnO₄ of low density (5.24 g/cm³)", "defect": "two H in an oxygen vacancy", "method": "Plane-wave PAW DFT in VASP 6.6.1, with the potentials In_d, Ga_d_GW, Zn, O and H, at 450 eV, in a periodic amorphous cell of about 72 metal atoms, made self-consistent at the one k-point (¼, ¼, ¼). Each run begins with a rough one in PBEsol, which in a charged cell gives a BRMIX warning, as it starts from neutral atoms. Every run is a single point at a structure that r²SCAN relaxed in our DFT code, in a cell that a learned potential had quenched. A defect's structure is a minimum from a search about one site. It needn't be the lowest there, nor its charge the stable one. The cell has one defect for about 100 O, and a uniform background cancels any charge. Its O are matched to the perfect film's by the least movement, which also names any vacant site, and a distance from the defect is from the nearest of that site and its H. r²SCAN and LAK are meta-GGAs, and HSE06 is a screened hybrid. A quadrupole coupling, as NMR sees it, is C_Q = eQV_zz/h, where V_zz is the largest principal value in size of the electric field gradient at the nucleus, with the atoms at rest and no spin. η is that tensor's asymmetry, from 0 to 1, and near 1 the sign of C_Q means little. Q is 2.85783 for ²H, −25.58 for ¹⁷O, 772 for ¹¹⁵In, 107 for ⁷¹Ga and 122 for ⁶⁷Zn, in mb (Pyykkö, Mol. Phys. 116, 1328, 2018), the last good to 8%. The cores are frozen, so their polarisation is left out. The atoms described are any H, any hydroxyl's O, the nearest metal to any H on metal and, where electrons are trapped, the nearby metal or pair of metals whose spheres gain most s electrons in r²SCAN. Beside an H, those must also match the metals that hold the electrons in our DFT code. If that leaves no O or no metal, the most changed one is added, which is that within 4 Å whose 1s level the defect moves most, up or down. In, Ga and Zn count as bonded to O within 2.65, 2.35 and 2.5 Å, and to H within 2.45, 2.2 and 2.25, and H to O within 1.3.", "film's_making": "The film is modelled by 8 cubic, periodic and stoichiometric cells of 168 atoms, with no surface and no hydrogen of their own. A learned potential cooled each from a melt, at 10 K/ps from 1,900 to 700 K, in a swollen box that it then released, which left it less dense, with wider voids. r²SCAN relaxed the cells to zero pressure, though a cube keeps a shear stress of about 1 GPa, and aged them: it put a vacancy (neutral, and +2) or a proton at each O, or a hydride beside each metal atom, relaxed, undid that and relaxed again, and kept any form that was over 0.04 eV lower with no O–O or metal–metal bond. A wider search can still find lower ones. A sputtered or ALD film isn't made so, and its structure may differ.", "known_errors": "Against PySCF's r²SCAN with all electrons in 11 small molecules, the gradients at In, Ga and Zn were on average 10 to 12% too small with the usual potentials, and 2 to 4% with semicore ones, which free the next s and p shells. With either they were about 4% too small at O, and 3% too large at H. In four cells of amorphous InGaZnO₄, semicore potentials raised In's by 10%, Ga's by 9% and Zn's by 4%. No value here is corrected for that. In five defects' cells with the usual potentials, a cutoff of 600 eV or four k-points moved an element's in r²SCAN by under 1% on average. No larger cell was tried, and no second code has repeated a film.", "lab_check": "Against seven measured couplings of Zn, Ga and O in crystalline oxides and hydroxides, r²SCAN's median miss was 20%, which misses our bar of 15%, LAK's 20% and HSE06's 18%. r²SCAN's were 20 to 26% too small at three Ga, 43% at the one Zn, and up to 17% too large at three O. With semicore potentials, which we tried afterwards, its median miss was 18%. We found none at In or H, or in a film.", "series": "Quadrupole couplings: pairs of H in oxygen vacancies in amorphous InGaZnO₄ of low density (5.24 g/cm³)", "cell": {"name": "cell 2, site 117", "atoms_with_no_defect": "In24 Ga24 Zn24 O96", "side_Å": 13.11, "film's_density_g/cm³": 5.24}, "charge": "+2", "hydrogen_is": "one H on metal and a hydroxyl", "metals_about_the_vacant_site_in_the_perfect_film": "In2Zn2", "atoms_within_4_Å_of_the_defect_or_described_below,_by_their_numbers_in_this_cell,_xyz_in_Å": "the vacant site: -0.21 -0.16 -0.13; H 167: 0.00 0.00 0.00; H 168: 1.30 1.32 3.20; O 143: 0.57 1.91 3.00; In 7: -0.01 1.47 1.02; In 4: -0.48 -1.87 1.19; Zn 54: -1.13 -0.94 -1.96; Zn 65: 1.74 -0.95 -1.01; O 75: 3.10 0.12 2.16; O 104: -1.40 -2.27 -0.63; O 156: 1.64 -1.92 0.59; O 147: 0.29 -1.09 2.94; In 17: -1.21 1.30 4.00; O 74: 0.96 -0.23 -2.62; O 116: 1.77 2.42 0.56; O 139: 3.87 2.62 3.56; Ga 47: 2.10 -1.43 2.72; Zn 59: 3.22 2.93 1.73; In 9: 3.92 0.53 4.25; O 146: -0.17 1.17 5.76; O 150: 2.51 -1.02 4.58; O 128: -1.48 0.84 -2.66; O 72: -2.02 1.05 2.05; O 106: -1.30 2.84 0.17; O 145: 2.77 1.22 6.13; In 16: 1.06 -0.45 6.06; Ga 27: 0.24 1.51 -3.05; Ga 44: 3.04 4.27 4.14; O 134: 3.56 -0.08 -0.86; O 85: -2.29 -2.04 2.29; O 94: 2.73 4.74 2.41; O 98: 1.81 4.37 5.45; Ga 40: -2.87 2.49 1.16", "nuclei": [{"nucleus": "²H of atom 167", "is": "an H on metal", "neighbours_(and_how_many_O_each_metal_has)": "In at 1.79 Å (4 O), Zn at 2.22 Å (4 O), In at 2.27 Å (5 O); nearest O at 2.59 and 2.74 Å", "C_Q_MHz": {"r²SCAN": 0.05, "LAK": 0.052, "HSE06": 0.051}, "η": {"r²SCAN": 0.23, "LAK": 0.24, "HSE06": 0.24}}, {"nucleus": "²H of atom 168", "is": "a hydroxyl's H", "neighbours_(and_how_many_O_each_metal_has)": "nearest O at 0.964 and 2.40 Å; its O has In at 2.11 Å (4 O), In at 2.13 Å (5 O)", "C_Q_MHz": {"r²SCAN": 0.31, "LAK": 0.312, "HSE06": 0.312}, "η": {"r²SCAN": 0.03, "LAK": 0.02, "HSE06": 0.03}}, {"nucleus": "¹⁷O of atom 143", "is": "a hydroxyl's O", "neighbours_(and_how_many_O_each_metal_has)": "In at 2.11 Å (4 O), In at 2.13 Å (5 O); H at 0.964 Å", "from_the_defect_Å": 0.96, "in_the_perfect_film": "Zn at 1.97 Å (5 O), In at 2.06 Å (5 O), In at 2.06 Å (5 O)", "moved_from_there_Å": 0.16, "in_the_perfect_film_in_r²SCAN": {"C_Q_MHz": 4.99, "η": 0.35}, "C_Q_MHz": {"r²SCAN": -6.92, "LAK": -7.18, "HSE06": -6.88}, "η": {"r²SCAN": 0.41, "LAK": 0.35, "HSE06": 0.43}}, {"nucleus": "¹¹⁵In of atom 7", "is": "the nearest metal to an H on metal", "neighbours": "O at 2.06, 2.07, 2.11 and 2.30 Å; H at 1.79 Å; nearest metal Ga at 3.04 Å", "from_the_defect_Å": 1.79, "in_the_perfect_film": "O at 2.05, 2.06, 2.06, 2.09 and 2.29 Å; nearest metal Zn at 2.96 Å", "moved_from_there_Å": 0.1, "in_the_perfect_film_in_r²SCAN": {"C_Q_MHz": -189, "η": 0.38}, "C_Q_MHz": {"r²SCAN": -150, "LAK": -148, "HSE06": -154}, "η": {"r²SCAN": 0.47, "LAK": 0.5, "HSE06": 0.5}}], "other_atoms_within_4_Å": {"columns": "the atom (and its neighbours), its distance from the defect in Å, C_Q in MHz in the perfect film in r²SCAN, the same here in r²SCAN, LAK and HSE06, and η here in r²SCAN", "rows": ["In 4 (5 O and 1 H, was 6 O) 2.19 -158 258 256 272 0.91", "Zn 54 (4 O) 2.19 53.7 35.2 35.7 36.2 0.65", "Zn 65 (4 O and 1 H, was 4 O) 2.22 38.3 -32.3 -32.8 -33.9 0.72", "O 75 (InGa2, was InGa2Zn) 2.40 4.25 -4.47 -4.31 -4.59 0.96", "O 104 (In2Zn, was In3Zn) 2.47 1.80 2.62 2.39 2.75 0.44", "O 156 (In2GaZn) 2.59 2.53 2.43 2.31 2.49 0.55", "O 147 (InGaZn) 2.63 -2.91 2.60 -2.43 2.79 0.97", "In 17 (5 O) 2.64 227 -220 -219 -230 0.87", "O 74 (Ga2Zn2, was Ga2Zn) 2.75 4.56 3.39 3.20 3.50 0.07", "O 116 (InGaZn) 2.90 4.40 5.59 5.16 5.77 0.32", "O 139 (In2GaZn) 2.90 3.62 1.78 1.57 1.89 0.62", "Ga 47 (5 O) 2.90 -17.3 -17.3 -17.4 -18.1 0.58", "Zn 59 (4 O, was 5 O) 2.91 -24.5 -24.4 -24.7 -25.5 0.43", "In 9 (6 O, was 7 O) 2.93 181 170 168 178 0.97", "O 146 (In2Ga) 2.95 5.13 5.24 4.85 5.49 0.41", "O 150 (In2GaZn) 2.97 -2.35 -2.30 -2.18 -2.44 0.36", "O 128 (Ga2Zn) 2.99 4.02 4.05 3.83 4.19 0.78", "O 72 (In2GaZn) 3.07 -2.80 -2.34 -2.23 2.44 0.98", "O 106 (InGa2) 3.13 4.87 5.08 4.62 5.35 0.33", "O 145 (In4) 3.27 2.70 2.27 2.04 2.48 0.97", "In 16 (5 O) 3.37 -228 -229 -227 -243 0.43", "Ga 27 (5 O, was 4 O) 3.39 25.4 22.6 22.9 23.2 0.12", "Ga 44 (4 O) 3.55 21.1 -23.6 -23.6 -24.6 0.88", "O 134 (Ga2Zn2) 3.66 -3.02 -3.19 -3.01 -3.33 0.88", "O 85 (In2Zn2) 3.70 2.16 2.53 2.30 2.71 0.76", "O 94 (Ga2Zn) 3.79 5.55 4.73 4.35 4.88 0.58", "O 98 (InGaZn) 3.83 6.07 6.18 5.70 6.42 0.14", "Ga 40 (4 O) 3.97 18.2 20.5 20.7 21.3 0.60"]}, "run_times": ["r²SCAN ground state, with core levels and field gradients, in VASP, 2 runs (168 to 169 atoms): 661 to 1,088 s each on 16 vCPUs (AMD EPYC).", "LAK ground state, with core levels and field gradients, in VASP (169 atoms): 859 s on 16 vCPUs (Intel Xeon).", "HSE06 ground state, with core levels and field gradients, in VASP (169 atoms): 3,997 s on 16 vCPUs (AMD EPYC)."]}